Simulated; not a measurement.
{"formula": "Cs2U3(HPO3)4(PO4)2", "space_group": "C2/m", "property": "effective masses", "method": {"name": "r²SCAN+U without spin–orbit coupling or phonons, as the bare bands' conductivity masses, averaged over each edge's carriers at 300 K", "program": "The DFT code and BoltzTraP2 26.3.1"}, "notes": ["A carrier's mass is the harmonic mean over directions.", "The distance to the next band is the least at one k-point, among the states within 0.1 eV of the edge.", "A density-of-states mass is that of one band with both spins which would hold as many carriers.", "The moments are held in their order, which a real crystal may have lost at 300 K. Another order, even of nearly the same energy, can halve or double a heavy mass.", "Values are capped at 50 mₑ. A heavier mass is only rough, and the interpolation's noise can make it far too light.", "These masses can depend strongly on the U, and with the same U two codes differed by a quarter in one of our tests. Real carriers in such a crystal may hop as small polarons, which are left out.", "In reality an actinide's 5f bands are much changed by spin–orbit coupling and by correlation, which are left out, so the figures for any edge that is made of them are only a rough guide.", "Coordinates of k are in the reciprocal axes of the conventional cell.", "The remaining notes are on the crystal's structure and ground state.", "The ground state's moments on uranium are the spins alone, without the orbital moments that spin–orbit coupling brings. The real moments on uranium, and their order, may be quite different, or they may vanish.", "In our tests on UO₂, CeO₂ and CeF₃, the gap in r²SCAN+U was about 1 to 3 eV too narrow (against the measured gaps in Chen and Kaltsoyannis, J. Phys. Chem. C 126, 11426, 2022; Lukens et al., Chemical Science, 2023; and Itoh et al., Journal of Luminescence, 2009).", "With spin–orbit coupling a gap in r²SCAN+U is usually too narrow, so it needn't be nearer the real one than the gap without.", "r²SCAN+U can choose the wrong magnetic order, or give one to a crystal that really has none."], "caution": "Some of these results are doubtful; see the notes after them.", "structure": {"cell": {"a": 25.889, "b": 5.639, "c": 7.663, "beta": 99.49}, "sites": [["Cs", "4i", 0.1697, 0, 0.079], ["U", "2a", 0, 0, 0], ["U", "4i", 0.3206, 0, 0.4257], ["H", "4i", 0.0561, 0, 0.5854], ["H", "4i", 0.4632, 0, 0.345], ["P", "4i", 0.0853, 0, 0.4467], ["P", "4i", 0.2438, 0, 0.6875], ["P", "4i", 0.4314, 0, 0.178], ["O", "4i", 0.0453, 0, 0.2752], ["O", "4i", 0.2296, 0, 0.4837], ["O", "4i", 0.3038, 0, 0.7267], ["O", "4i", 0.3747, 0, 0.2021], ["O", "8j", 0.0541, 0.2762, 0.9174], ["O", "8j", 0.1181, 0.2247, 0.4622], ["O", "8j", 0.2201, 0.2213, 0.7636]], "relaxed_in": "r²SCAN+U (U = 1 eV on uranium)", "starting_structure": "a measured one from the Crystallography Open Database"}, "values": {"electron_mass_mₑ": 19, "electron_masses_by_direction_mₑ": {"along b": 6.9, "at 7° from c": "over 50", "at 7° from the normal to the bc plane": "over 50"}, "electron_density_of_states_mass_mₑ": 12, "effective_density_of_conduction_states_at_300_K_per_cm3": 1e+21, "conduction_bottom_at": "zone-boundary point k = (0, 0, 0.5)", "distance_to_the_next_conduction_band_of_its_spin_eV": 0.0, "distance_to_the_conduction_bottom_of_the_other_spin_eV": 0.75, "hole_mass_mₑ": "over 50", "hole_masses_by_direction_mₑ": {"along b": 37, "at 27° from c": "over 50", "at 19° from [101]": "over 50"}, "hole_density_of_states_mass_mₑ": 16, "effective_density_of_valence_states_at_300_K_per_cm3": 1.6e+21, "valence_top_at": "Γ", "distance_to_the_next_valence_band_of_its_spin_eV": 0.0, "distance_to_the_valence_top_of_the_other_spin_eV": 1.78}, "ground_state": {"method": "r²SCAN+U", "program": "dft", "energy_above_hull_meV_per_atom": 0, "magnetic_order": "ferromagnetic", "kind_of_order_is_decided_in_this_method": false}, "notes_on_the_results": {"notes": ["Electrons, whose edge lies at the zone-boundary point k = (0, 0, 0.5): 6.93 mₑ along b, 110 at 7° from c and 210 at 7° from the normal to the bc plane, with a harmonic mean of 19.0. Their density-of-states mass, that of one band with both spins which would hold as many carriers as all their valleys do, is 11.7 mₑ. At the edge's own wavevector, the next band of its spin lies 0.11 eV higher. Among the states within 0.1 eV of the edge, that vertical distance falls to zero. The other spin's edge lies about 0.75 eV higher.", "Holes, whose edge lies at Γ: 37.1 mₑ along b, 190 at 27° from c and 310 at 19° from [101], with a harmonic mean of 85. Their density-of-states mass, that of one band with both spins which would hold as many carriers as all their valleys do, is 16.1 mₑ. At the edge's own wavevector, the next band of its spin lies 0.03 eV lower. Among the states within 0.1 eV of the edge, that vertical distance falls to zero. The other spin's edge lies about 1.78 eV lower.", "The gap of these bands, 1.92 eV, is well under HSE06's, 3.38, so their edges may be other states than the real ones, or have other shapes.", "The interpolation failed our checks on a uniform k-mesh of 120 points, so these masses are from one of 288, with any finer points near the band edges.", "The remaining notes are on the crystal's structure and ground state.", "The magnetic order is undecided, since the lowest states are too close to rank with confidence."], "on_the_method": {"known_error": "We have no test on magnets or on bands as narrow as its electrons' and holes', whose masses depend strongly on the functional and the U, and whose real carriers often hop as small polarons."}}, "run_times": {"this_property": ["r²SCAN+U single point with band energies, 11 runs (35 atoms, 80 k-points, spin-polarised): from 83 s (bands at 1 k-point) to 10 min (bands at 320 k-points) on 16 vCPUs, summing to 52 min.", "BoltzTraP2, band interpolation and Boltzmann transport, 2 runs (35 atoms, 15 bands): 6 s (169 irreducible k-points) and 9 s (539 irreducible k-points) on 4 vCPUs (AMD EPYC).", "Together these used 14 vCPU-hours."]}}